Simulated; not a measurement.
{"formula": "MnRh3Ga2", "space_group": "P-3m1", "property": "magnetic moments under pressure", "method": {"name": "r²SCAN, from cells of slightly less and more volume with the shape and atoms relaxed, at 0 K", "program": "dft", "known_error": "In our tests of r²SCAN on three strongly magnetic metals, the net moment's fall with pressure was within 12% of the measured one in two of them, but three times too small in YFe₂, and in 29 crystals whose d ln m/d ln V was 1 or more, another meta-GGA found no magnetic order in half, and typically differed by a factor of two in the rest."}, "notes": ["The remaining notes are on the crystal's structure and ground state.", "r²SCAN can give a metal moments that are too large, or that the real one lacks, and can choose the wrong order."], "caution": "The crystal's structure or ground state is in some doubt; see the notes after the results.", "values": {"log_moment_slope_with_log_volume": 0.31, "hydrostatic_bulk_modulus_GPa": 202}, "structure": {"cell": {"a": 4.255, "c": 5.219}, "sites": [["Mn", "1a", 0, 0, 0], ["Rh", "1b", 0, 0, 0.5], ["Rh", "2d", "1/3", "2/3", 0.1787], ["Ga", "2d", "1/3", "2/3", 0.6813]], "relaxed_in": "r²SCAN", "starting_structure": "a guess, made by putting other elements into another crystal's structure, and relaxing or resizing it with learned potentials"}, "ground_state": {"method": "r²SCAN", "program": "dft", "energy_above_hull_meV_per_atom": 0, "magnetic_order": "ferromagnetic"}, "notes_on_the_results": {"notes": ["With 2% less and more volume (steps of 0.02 in ln V), and the shape and atoms relaxed, in the same magnetic order, the pressure changes by +4.24 and −3.84 GPa, which is a bulk modulus of 202 GPa. Each 1% of volume changes a by 0.33% and c by 0.34%.", "The integral of the spin density's size, which is 0.85 μB per atom, changes by −0.62% when squeezed and by +0.60% when stretched, so d ln m/d ln V is 0.31. The net moment changes by −0.023 and +0.022 μB per formula unit.", "The remaining notes are on the crystal's structure and ground state.", "Learned potentials relaxed some other structures of this formula and put them higher, and DFT didn't calculate them, so one may still be lower."]}, "run_times": {"this_property": ["r²SCAN relaxation in a fixed cell, 5 runs (6 atoms, 1,152 k-points, spin-polarised): from 11 s (1 step) to 19 s (3 steps) on 16 vCPUs (AMD EPYC), summing to 75 s."]}}